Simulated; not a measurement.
{"formula": "Rb2Pu3TiO12", "space_group": "R-3", "property": "electric field gradients and quadrupole couplings", "method": {"name": "r²SCAN+U (U = 1 eV on Pu and 1.4 eV on Ti)", "program": "dft", "known_error": "In our tests on 74 crystals, none a known magnet or with a U, 83 quadrupole couplings lay typically 10% from the measured ones, but small ones can be far off, and in four salts with nearly degenerate d orbitals Fe's Mössbauer splittings were mostly 1.6 to 3 times too large."}, "notes": ["The gradients are for atoms at rest. Vzz is the tensor's principal value of largest size. A coupling is the size of eQVzz/h, for the isotope's tabulated quadrupole moment Q (Stone, IAEA, INDC(NDS)-0833, 2021). A site's number counts its element's sites in the structure's order.", "Spin–orbit coupling is left out, which can move the gradients at and beside Pu. In our tests it moved some heavy elements' by next to nothing, and Bi's in Bi₂Se₃ by over half.", "The gradients are those of the magnetic state, whose order, uneven filling of the orbitals or slight distortion can give a site a gradient or an asymmetry that the structure's symmetry forbids. Where it makes a site's atoms differ, the largest is given. An NQR line leaves out the hyperfine field of that order, which would split it.", "The remaining notes are on the crystal's structure and ground state.", "r²SCAN+U can choose the wrong magnetic order, or give one to a crystal that really has none."], "caution": "Some of these results are doubtful; see the notes after them.", "values": {"sites": {"Rb": {"Vzz_1e21_V_per_m2": 0.16, "asymmetry": 0.0, "isotope": "87Rb", "quadrupole_coupling_size_MHz": 0.517, "highest_NQR_line_MHz": 0.258}, "Pu": {"Vzz_1e21_V_per_m2": null}, "Ti": {"Vzz_1e21_V_per_m2": 0.77, "asymmetry": 0.0, "Vzz_axis": "along c", "isotope": "49Ti", "quadrupole_coupling_size_MHz": 4.61, "highest_NQR_line_MHz": 0.988}, "O1": {"Vzz_1e21_V_per_m2": 5.15, "asymmetry": 0.72, "isotope": "17O", "quadrupole_coupling_size_MHz": 3.19, "highest_NQR_line_MHz": 0.882}, "O2": {"Vzz_1e21_V_per_m2": 4.96, "asymmetry": 0.96, "isotope": "17O", "quadrupole_coupling_size_MHz": 3.07, "highest_NQR_line_MHz": 0.816}}}, "structure": {"cell": {"a": 7.752, "c": 17.776}, "sites": [["Rb", "6c", 0, 0, 0.3602], ["Pu", "9d", 0.5, 0, 0.5], ["Ti", "3a", 0, 0, 0], ["O", "18f", 0.0759, 0.5091, 0.868], ["O", "18f", 0.0938, 0.5723, 0.6055]], "relaxed_in": "r²SCAN+U (U = 1 eV on Pu and 1.4 eV on Ti)", "starting_structure": "a calculated one from the Alexandria database"}, "ground_state": {"method": "r²SCAN+U", "program": "dft", "energy_above_hull_meV_per_atom": 114, "magnetic_order": "ferromagnetic"}, "notes_on_the_results": {"notes": ["In 10²¹ V/m², Vzz comes out as −35.4 (asymmetry 0.43) at Pu. That isn't given as a value, since the f shell may be partly filled, and this calculation can't be relied on for which of its orbitals are filled.", "Where the asymmetry is near 1, Vzz's sign and axis say little.", "The remaining notes are on the crystal's structure and ground state.", "The crystal's relaxation began in space group R-3m with 18 atoms in the primitive cell, and didn't keep that symmetry.", "The ground state's moments on plutonium are the spins alone, without the orbital moments that spin–orbit coupling brings. The real moments on plutonium, and their order, may be quite different, or they may vanish.", "The electrons with a U may settle in several states, and this is the lowest that a search found in this cell. An order of f orbitals can distort a crystal far more here than it really does."]}, "run_times": {"this_property": ["r²SCAN+U single point with electric field gradients (18 atoms, 196 k-points, spin-polarised): 48 s on 16 vCPUs (Intel Xeon)."]}}